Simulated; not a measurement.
{"formula": "Au2AsTe", "space_group": "Cm", "property": "Bader charges", "method": {"name": "r²SCAN+rVV10, with Bader's analysis of the density", "program": "our DFT code", "known_error": "In our tests on over 100 crystals, our DFT code's and VASP's mean charges of an element differed by 0.01 e in the median, and by about 0.3 e at most, in perchlorates, where our DFT code's match a calculation with all the electrons."}, "notes": ["A Bader charge is not an oxidation state: in a salt it's usually smaller, and in an alloy it also counts how the atoms share the space.", "Our own script averages the atoms' charges, and gives any maximum of the density on a bond between two like atoms of a non-metal or metalloid to those atoms.", "Electrons between the atoms, as in an electride, count as an atom's unless the density has a maximum there.", "The values leave out spin–orbit coupling."], "values": {"mean_charges_e": {"Au": -0.19, "As": 0.16, "Te": 0.21}, "mean_basin_volumes_Å3": {"Au": 22.5, "As": 21.1, "Te": 27.9}}, "structure": {"cell": {"a": 7.815, "b": 4.171, "c": 6.46, "beta": 116.73}, "sites": [["Au", "2a", 0, 0, 0], ["Au", "2a", 0.2796, 0, 0.7646], ["As", "2a", 0.606, 0, 0.5795], ["Te", "2a", 0.7108, 0, 0.2457]], "relaxed_in": "r²SCAN+rVV10", "starting_structure": "a calculated one from the Alexandria database"}, "ground_state": {"method": "r²SCAN+rVV10", "program": "our DFT code", "energy_above_hull_meV_per_atom": 87, "magnetic_order": "none"}, "run_times": {"this_property": ["Our DFT code, r²SCAN+rVV10 single point with Bader charges (4 atoms, 2,268 k-points): 26 s on 16 vCPUs (AMD EPYC)."]}}